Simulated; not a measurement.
{"title": "Later ligand exchange, on hydroxylated α-Al₂O₃(0001), with 15.3 bridging OH per nm²: first GaMe₃ binds at O–H and loses Me as CH₄; then the grafted group loses Me as CH₄ to another O–H; and in this step the grafted group loses Me as CH₄ to another O–H", "sort": "later ligand exchange", "process": "Steps of this sort occur in a precursor's half-cycle of atomic layer deposition. These molecules and this surface are one of many combinations that were calculated for comparison, and need not be a working process.", "equation": "O–H* + (O)₂GaMe* → (O)₃Ga* + CH₄", "notation": "A star marks what is bound to the surface. The atoms before a grafted atom count the surface's hydrogens that its ligands have taken, and it may be bonded to more. Me is methyl.", "surface": "hydroxylated α-Al₂O₃(0001), with 15.3 bridging OH per nm², carrying the product of O–H* + GaMe₃ → O–GaMe₂* + CH₄, and then of O–H* + O–GaMe₂* → (O)₂GaMe* + CH₄. Its Ga atom is bonded to two O and one OH of the face's own", "molecules": ["GaMe₃, trimethylgallium (TMGa)", "CH₄, methane"], "series": [{"series": "on several surfaces: first GaMe₃ binds at X–H and loses Me as CH₄; then the grafted group loses Me as CH₄ to another X–H; and in this step the grafted group loses Me as CH₄ to another X–H", "what_changes": "the surface", "here": "hydroxylated α-Al₂O₃(0001), with 15.3 bridging OH per nm²"}, {"series": "on hydroxylated α-Al₂O₃(0001), with 15.3 bridging OH per nm²: first MMe₃ binds at O–H and loses Me as CH₄; then the grafted group loses Me as CH₄ to another O–H; and in this step the grafted group loses Me as CH₄ to another O–H", "what_changes": "the central atom M", "here": "Ga"}, {"series": "on hydroxylated α-Al₂O₃(0001), with 15.3 bridging OH per nm²: first GaL₃ binds at O–H and loses L as HL; then the grafted group loses L as HL to another O–H; and in this step the grafted group loses L as HL to another O–H", "what_changes": "the ligand L", "here": "Me"}, {"series": "on hydroxylated α-Al₂O₃(0001), with 15.3 bridging OH per nm²: GaMe₃ loses one Me after another, the first as it arrives from the gas", "what_changes": "the number of ligands already lost", "here": 2}], "method": {"slab": "The slab was cut from the bulk crystal, with 4 Al–O₃–Al layers, of which the lowest is held. Each outer Al was replaced by three H. Its back is bare and relaxed. The cell has r²SCAN+rVV10's own lattice constants. For this record DFT relaxed all but the 35 held atoms of the slab's 157 (Al₄₉GaCH₂₂O₈₄), in a periodic cell of 12.58 by 12.58 Å at 120° (1.37 nm²) that is 22.5 Å high. Any DFT that went into making the slab beforehand, as for its lattice constants, was done in our DFT code, another plane-wave PAW code.", "dft": "Plane-wave PAW DFT in VASP 6.6.1, with a cutoff of 500 eV, the Γ point alone, Gaussian smearing of 0.01 eV and a dipole correction. Each gas is one molecule in a box, at the same cutoff. The PAW datasets are VASP's Al, C_GW_new, Ga_d, H_GW and O_GW_new, whose projectors are applied in real space on slabs. Structures were converged on r²SCAN+rVV10's own forces, to 0.03 eV/Å unless a doubt says otherwise, by our optimiser, in which a learned potential only chooses the next point. Each energy is then a single point from a fresh start, with its total moment held at a whole number. Where a closed shell on a slab had orbitals that polarise easily, or a narrow gap, a start with opposed moments was tried too, and a triplet if that won, if the gap was narrow or, in r²SCAN+rVV10, if one atom had filled and empty levels close together. A molecule with a small gap was tried at other total moments. Other methods began from r²SCAN+rVV10's moments, and on a slab kept an open shell's total. The lowest state is given, and that search can miss a lower one. The values in HSE06-D3(BJ), rev-vdW-DF2 and RPBE are such single points on r²SCAN+rVV10's structures, and not those methods' own minima or saddles. RPBE has no dispersion term, so can put a state that dispersion binds, as it does a large adsorbed molecule, far too high. Short launches in RPBE start each run, seed its spins, and print the charges of r²SCAN+rVV10's orbitals, which they then hold still. Their energies and forces, of which VASP can warn, aren't used.", "search": "Paths were searched with the potential PET-MAD (PET-MAD-S 1.6, learned from r²SCAN without spin), with D3(BJ) added. From 9 choices of reacting atoms it relaxed 192 poses with the bonds half made, tried to climb from 21 of them to saddles, and drove the bonds from 20 other starts, and found 24 paths, repeats included. The choices were of these sorts: at an OH bonded to two Al and one Ga, with that group's own hydrogen; at an OH bonded to two Al, with that group's own hydrogen; at an OH bonded to two Al and one Ga, with the proton of a neighbour, an OH bonded to two Al; at an OH bonded to two Al, with the proton of a neighbour, an OH bonded to two Al. A second learned potential made 137 further searches for saddles. 4 of the lowest paths were then tried in DFT. The record gives one that runs downhill from the gas if there is one, and otherwise the lowest, preferring those without side reactions. Each saddle has a negative curvature in DFT, and was followed down on both sides. A lower path, or another reaction altogether, may exist.", "zero_point_terms": "They are harmonic, from the vibrations of 11 atoms at and around the reacting bonds, with all the others held. Each is for r²SCAN+rVV10's own states, and needn't suit a method whose value is between others. DFT's are from central differences of 0.03 Å, which soften the turning of an X–H, so that a free H₂'s or HF's reads up to about 200i cm⁻¹. "}, "known_errors": ["This sort of step missed our check against measurements. Against 4 measured apparent activation energies, of silanes with silica's OH and of water with Al–CH₃, with zero-point terms added, r²SCAN+rVV10 was off by 0.27 eV on average (31% of their mean size), and too low in 2. On the same structures the error was 0.26 eV (30%) in HSE06-D3(BJ), 0.28 eV (33%) in rev-vdW-DF2, 0.48 eV (56%) in RPBE. Of 5 differences over 0.3 eV between those cases, r²SCAN+rVV10 had the right sign in 3, and was off by 0.45 eV (55%) on average. One reference was measured in supercritical CO₂, and one is our slope through two measured rates. No barrier of a metal precursor, or on a nitride, was checked. As a rough test of energies, one molecule's ligand exchanges in r²SCAN+rVV10 released this share of a whole cycle's measured heat, which includes the film's condensation: 72% for Al₂O₃. These checks, and any counts of repeated searches, are from calculations in our DFT code, another code. On our DFT code's structures for 81 cases, VASP's barriers and energies differed from that code's by a mean 0.016 eV in r²SCAN+rVV10 (1.4% of their mean size), by 0.009 eV or less in HSE06-D3(BJ) and RPBE (under 1%), and by 0.031 eV in rev-vdW-DF2 (3%). In the 38 quickest of 64 cases that were repeated whole, r²SCAN+rVV10's values differed by a median 0.013 eV (1%). But three of those searches ended with another path or site, and had values up to fourfold, or 1.5 eV, apart.", "In 97 random steps of this kind, searched with one potential, a second search with twice the tries found a path more than 0.1 eV lower, or one with no barrier, in 16, where barriers averaged 0.9 eV. Three slower ones hadn't ended, and neither search can find a mechanism that wasn't among its routes.", "In our DFT code, a finer k-mesh moved barriers and reaction energies by under 0.01 eV on average (under 1%), and by 0.17 eV at most.", "Energies are electronic ones, extrapolated to no smearing, with no zero-point, thermal or entropy terms and no spin–orbit coupling. They hold for this slab and coverage, and the slab's size wasn't varied for this case."], "reacting_bonds": {"site_and_mechanism": "at an OH bonded to two Al and one Ga, with that group's own hydrogen", "bonds_to_form": ["H141–C154"], "bonds_to_break": ["O122–H141", "Ga153–C154"]}, "outcome": "One saddle was found on the path.", "values": [{"quantity": "barrier", "definition": "The energy of the saddle less that of the surface before the step.", "eV": {"r²SCAN+rVV10": 1.61, "HSE06-D3(BJ)": 1.66, "rev-vdW-DF2": 1.57, "RPBE": 1.69}, "agreement": "The slab's 3 methods with dispersion span 0.09 eV, or 6% of r²SCAN+rVV10's value.", "zero_point_term_to_add_eV": {"r²SCAN+rVV10": -0.15}}, {"quantity": "reverse barrier", "definition": "The energy of the saddle less that of the path's end.", "eV": {"r²SCAN+rVV10": 1.24, "HSE06-D3(BJ)": 1.3, "rev-vdW-DF2": 1.22, "RPBE": 1.38}, "agreement": "The slab's 3 methods with dispersion span 0.08 eV, or 6% of r²SCAN+rVV10's value.", "zero_point_term_to_add_eV": {"r²SCAN+rVV10": -0.11}}, {"quantity": "reaction energy", "definition": "The energy of the products apart less that of the surface before the step. It's negative where the step releases energy. The surface after was relaxed from this path's end, and may not be in its lowest form.", "eV": {"r²SCAN+rVV10": 0.56, "HSE06-D3(BJ)": 0.55, "rev-vdW-DF2": 0.49, "RPBE": 0.21}, "agreement": "The slab's 3 methods with dispersion agree on the sign, and span 0.07 eV, or 13% of r²SCAN+rVV10's value. RPBE, without dispersion, has the same sign as r²SCAN+rVV10.", "zero_point_term_to_add_eV": {"r²SCAN+rVV10": -0.06}}, {"quantity": "reaction energy before anything leaves", "definition": "The energy of the path's end less that of the surface before the step.", "eV": {"r²SCAN+rVV10": 0.37, "HSE06-D3(BJ)": 0.36, "rev-vdW-DF2": 0.34, "RPBE": 0.31}, "agreement": "The slab's 3 methods with dispersion agree on the sign, and span 0.03 eV, or 8% of r²SCAN+rVV10's value. RPBE, without dispersion, has the same sign as r²SCAN+rVV10.", "zero_point_term_to_add_eV": {"r²SCAN+rVV10": -0.03}}, {"quantity": "desorption energy of what leaves", "definition": "The energy of the products apart less that of the path's end. It includes the surface's relaxation afterwards, and no barrier to it was searched for.", "eV": {"r²SCAN+rVV10": 0.19, "HSE06-D3(BJ)": 0.2, "rev-vdW-DF2": 0.15, "RPBE": -0.1}, "agreement": "The slab's 3 methods with dispersion agree on the sign, and span 0.05 eV, or 26% of r²SCAN+rVV10's value. RPBE, without dispersion, has the opposite sign to r²SCAN+rVV10.", "zero_point_term_to_add_eV": {"r²SCAN+rVV10": -0.03}}], "rate_constants": {"about": "log₁₀ of rates in s⁻¹ over one saddle at one site, by harmonic transition-state theory. Each takes its method's energies, and r²SCAN+rVV10's quantum vibrations of the atoms that the zero-point terms cover, with those under 50 cm⁻¹ raised to that. The spread is that of the methods with dispersion. It isn't the whole error, since tunnelling, other paths, anharmonic motion and the other atoms' entropy are left out. None is given where a barrier is too low for the theory, or from a molecule that the method binds by under 3kT. They haven't been checked against measurements, and aren't rates of growth or etching.", "tables": [{"of": "From the surface before the step over the saddle.", "rates": [{"celsius": 100, "log10_per_second": {"r²SCAN+rVV10": -7.0, "HSE06-D3(BJ)": -7.7, "rev-vdW-DF2": -6.5, "RPBE": -8.1}, "spread_in_decades": 1.2}, {"celsius": 200, "log10_per_second": {"r²SCAN+rVV10": -2.8, "HSE06-D3(BJ)": -3.3, "rev-vdW-DF2": -2.4, "RPBE": -3.6}, "spread_in_decades": 0.9}, {"celsius": 300, "log10_per_second": {"r²SCAN+rVV10": 0.0, "HSE06-D3(BJ)": -0.4, "rev-vdW-DF2": 0.3, "RPBE": -0.7}, "spread_in_decades": 0.7}, {"celsius": 400, "log10_per_second": {"r²SCAN+rVV10": 1.9, "HSE06-D3(BJ)": 1.6, "rev-vdW-DF2": 2.2, "RPBE": 1.3}, "spread_in_decades": 0.6}]}, {"of": "Backwards from the path's end over the saddle. The molecule can desorb instead, so this doesn't rank gases by how readily they react.", "rates": [{"celsius": 100, "log10_per_second": {"r²SCAN+rVV10": -4.0, "HSE06-D3(BJ)": -4.8, "rev-vdW-DF2": -3.8, "RPBE": null}, "spread_in_decades": 1.0}, {"celsius": 200, "log10_per_second": {"r²SCAN+rVV10": -0.8, "HSE06-D3(BJ)": -1.5, "rev-vdW-DF2": null, "RPBE": null}}, {"celsius": 300, "log10_per_second": {"r²SCAN+rVV10": 1.3, "HSE06-D3(BJ)": 0.7, "rev-vdW-DF2": null, "RPBE": null}}]}]}, "notes": ["A separate search over sites and conformers found no product of this equation alone that lies more than 0.05 eV below this path's.", "HSE06-D3(BJ)'s exact exchange is on VASP's coarser grid (PRECFOCK = Fast). "], "states": {"about": "All of these are r²SCAN+rVV10's, unless a key names another method. An atom's number is its place in the cell, and a bonded neighbour is any atom within about 1.3 times the sum of the covalent radii, which at a saddle can be a mere contact. Energies count from the surface before the step, with any arriving gas far away. An imaginary wavenumber is from DFT's curvature along a direction that the optimiser's model gave, so its size is roughly a lower limit. Stiff vibrations are the harmonic ones above 1300 cm⁻¹, of the atoms around the reacting bonds alone. A slab's gap and edges are those of the whole thin slab at its k-points, surface states and underside included, so they aren't the material's own. Where a molecule has no bound empty level, its LUMO is a state of its box. The dipole is the whole cell's, and is positive where its positive end is on top. Bader's charges are from VASP's smooth valence density, in basins that critic2 found, and in tests lay up to 0.23 e from those of our DFT code (about 6% of Si's, and 10% of H's). ", "in_order": [{"state": "the surface before the step", "is": "a minimum", "energy_eV": 0.0, "lengths_Å": {"H141–C154": 2.96, "O122–H141": 0.97, "Ga153–C154": 1.95}, "stiff_vibrations_per_cm": [1445, 1451, 3015, 3095, 3105, 3740], "bonded_neighbours_Å": {"O122": "H141 0.97, Al108 1.88, Al101 2.08, Ga153 1.99", "H141": "O122 0.97", "Ga153": "O114 1.81, O133 1.83, O122 1.99, C154 1.95", "C154": "H157 1.09, H156 1.09, H155 1.09, Ga153 1.95"}, "bader_charges_e": {"O122": -1.43, "H141": 0.64, "Ga153": 1.71, "C154": -0.43}, "gap_eV": {"r²SCAN+rVV10": 4.86, "HSE06-D3(BJ)": 5.62}, "band_edges_from_the_vacuum_eV": {"r²SCAN+rVV10": {"highest_filled": -5.63, "lowest_empty": -0.77}, "HSE06-D3(BJ)": {"highest_filled": -6.43, "lowest_empty": -0.81}}, "dipole_e_Å": 0.7}, {"state": "the path's start", "is": "a minimum", "energy_eV": 0.0, "lengths_Å": {"H141–C154": 2.95, "O122–H141": 0.97, "Ga153–C154": 1.96}}, {"state": "the saddle", "is": "a saddle", "energy_eV": 1.61, "lengths_Å": {"H141–C154": 1.4, "O122–H141": 1.28, "Ga153–C154": 2.2}, "angles_deg": {"O122–H141–C154": 157, "Ga153–C154–H141": 56}, "imaginary_wavenumber_per_cm": 1381, "stiff_vibrations_per_cm": [1432, 1460, 1759, 2996, 3063, 3121], "bonded_neighbours_Å": {"O122": "Al108 1.83, Al101 1.94, Ga153 1.87", "H141": "C154 1.40, Ga153 1.82", "Ga153": "O114 1.77, O133 1.78, O122 1.87, H141 1.82, C154 2.20", "C154": "H155 1.09, H156 1.10, H157 1.10, H141 1.40, Ga153 2.20"}, "bader_charges_e": {"O122": -1.44, "H141": 0.44, "Ga153": 1.83, "C154": -0.41}, "gap_eV": {"r²SCAN+rVV10": 4.9, "HSE06-D3(BJ)": 5.61}, "dipole_e_Å": 0.83}, {"state": "the path's end", "is": "a minimum", "energy_eV": 0.37, "lengths_Å": {"H141–C154": 1.09, "O122–H141": 2.87, "Ga153–C154": 3.02}, "bonded_neighbours_Å": {"O122": "Ga153 1.76, Al108 1.81, Al101 1.92", "H141": "C154 1.09", "Ga153": "O114 1.76, O122 1.76, O133 1.78, Al72 3.09", "C154": "H156 1.09, H155 1.09, H157 1.09, H141 1.09"}, "bader_charges_e": {"O122": -1.46, "H141": 0.01, "Ga153": 1.84, "C154": -0.11}, "gap_eV": {"r²SCAN+rVV10": 5.07, "HSE06-D3(BJ)": 5.76}, "dipole_e_Å": 0.71, "other_bonds_since_the_reactants": "Al72–Ga153 formed"}, {"state": "the surface after the step", "is": "a minimum", "bonded_neighbours_Å": {"O122": "Ga153 1.76, Al108 1.81, Al101 1.92", "Ga153": "O114 1.76, O122 1.76, O133 1.78, Al72 3.03"}, "bader_charges_e": {"O122": -1.46, "Ga153": 1.83}, "gap_eV": {"r²SCAN+rVV10": 5.1, "HSE06-D3(BJ)": 5.79}, "band_edges_from_the_vacuum_eV": {"r²SCAN+rVV10": {"highest_filled": -5.84, "lowest_empty": -0.75}, "HSE06-D3(BJ)": {"highest_filled": -6.63, "lowest_empty": -0.83}}, "dipole_e_Å": 0.63, "other_bonds_since_the_reactants": "Al72–Ga153 formed"}, {"state": "the leaving gas", "is": "a molecule of CH₄", "lengths_Å": {"H141–C154": 1.09}, "bonded_neighbours_Å": {"H141": "C154 1.09", "C154": "H156 1.09, H141 1.09, H155 1.09, H157 1.09"}, "bader_charges_e": {"H141": -0.05, "C154": 0.07}, "homo_lumo_gap_eV": {"r²SCAN+rVV10": 9.68, "HSE06-D3(BJ)": 10.15}}]}, "structures": {"about": "Positions in Å of the reacting groups and the atoms that hold them, with the vacuum along +z. The slab is periodic in its plane, so two bonded atoms may be printed a cell apart. The minima and saddles are r²SCAN+rVV10's.", "the path's start": "Al72 0.00 7.25 9.61; Al101 0.94 9.87 11.32; Al108 -1.85 9.36 11.68; O114 1.56 6.65 12.59; O122 -0.31 8.93 12.68; O133 -1.34 6.19 12.63; H141 -0.26 9.57 13.40; Ga153 0.02 7.11 13.42; C154 -0.06 7.36 15.36; H155 -1.08 7.58 15.69; H156 0.59 8.18 15.67; H157 0.27 6.46 15.88", "the saddle": "Al72 0.00 7.26 9.60; Al101 0.91 9.88 11.38; Al108 -1.83 9.38 11.71; O114 1.63 6.64 12.63; O122 -0.30 8.99 12.62; O133 -1.38 6.15 12.67; H141 -0.22 8.80 13.88; Ga153 0.01 7.19 13.06; C154 -0.12 8.07 15.07; H155 -1.10 7.97 15.53; H156 0.40 8.93 15.52; H157 0.50 7.22 15.39", "the path's end": "Al72 0.00 7.26 9.57; Al101 0.89 9.88 11.41; Al108 -1.82 9.39 11.74; O114 1.65 6.65 12.64; O122 -0.30 9.01 12.64; O133 -1.38 6.16 12.66; H141 -0.45 7.88 15.28; Ga153 0.00 7.27 12.66; C154 -0.11 6.91 15.66; H155 -0.86 6.15 15.44; H156 0.03 7.00 16.74; H157 0.84 6.65 15.20"}, "run_times": ["search for the lowest product with the learned potential PET-MAD and D3(BJ), 3 runs (157 to 167 atoms): 566 to 642 s each on 16 vCPUs (AMD EPYC).", "first guesses at the step's saddles with the learned potential PET-MAD and D3(BJ), 3 runs (157 to 167 atoms): 631 to 1,169 s each on 16 vCPUs (AMD EPYC).", "relaxations with a learned potential, and not DFT, 3 runs (152 to 162 atoms): 8 to 37 s each on one shared H100.", "checks of the proposed structures with the learned potential PET-MAD and D3(BJ), 4 runs (157 to 167 atoms): 43 to 91 s each on 8 vCPUs (AMD EPYC, Intel Xeon).", "r²SCAN+rVV10 relaxation in VASP, with the learned potential PET-MAD choosing the steps, 18 runs (152 to 162 atoms): 382 to 10,904 s each on 32 vCPUs (AMD EPYC, Intel Xeon).", "r²SCAN+rVV10 single point in VASP, after a rough start in RPBE, 21 runs (152 to 162 atoms): 334 to 689 s each on 32 vCPUs (AMD EPYC, Intel Xeon).", "r²SCAN+rVV10 relaxation of a molecule in VASP, with the learned potential PET-MAD choosing the steps, 3 runs (5 to 13 atoms): 102 to 440 s each on 8 vCPUs (AMD EPYC).", "r²SCAN+rVV10 single point of a molecule in VASP, after a rough start in RPBE, 3 runs (5 to 13 atoms): 111 to 241 s each on 8 vCPUs (AMD EPYC).", "relaxations with the learned potential PET-MAD and D3(BJ), 3 runs (152 to 162 atoms): 47 to 237 s each on 16 vCPUs (AMD EPYC, Intel Xeon).", "search for the step's paths with the learned potential PET-MAD and D3(BJ) (157 atoms): 7,040 s on 16 vCPUs (AMD EPYC).", "searches for saddles and their ends with a learned potential, and not DFT, 3 runs (157 atoms): 16 to 249 s each on one shared H100.", "turning groups about their bonds, with no energies: 2 s on 4 vCPUs (Intel Xeon).", "r²SCAN+rVV10 search for saddles and their ends in VASP, with the learned potential PET-MAD choosing the steps (157 atoms): 5,236 s on 32 vCPUs (Intel Xeon).", "rev-vdW-DF2 single point of a molecule in VASP, after a rough start in RPBE (5 atoms): 29 s on 8 vCPUs (AMD EPYC).", "RPBE single point of a molecule in VASP, after a rough start in RPBE (5 atoms): 16 s on 8 vCPUs (AMD EPYC).", "HSE06-D3(BJ) single point of a molecule in VASP, after a rough start in RPBE (5 atoms): 23 s on 8 vCPUs (AMD EPYC).", "rev-vdW-DF2 single point in VASP, after a rough start in RPBE, 4 runs (152 to 157 atoms): 297 to 333 s each on 16 vCPUs (AMD EPYC, Intel Xeon).", "RPBE single point in VASP, after a rough start in RPBE, 4 runs (152 to 157 atoms): 235 to 256 s each on 16 vCPUs (AMD EPYC, Intel Xeon).", "HSE06-D3(BJ) single point in VASP, after a rough start in RPBE, 4 runs (152 to 157 atoms): 478 to 1,114 s each on 32 vCPUs (AMD EPYC, Intel Xeon).", "r²SCAN+rVV10 force constants by finite differences in VASP, 4 runs (152 to 157 atoms): 3,667 to 7,959 s each on 32 vCPUs (AMD EPYC, Intel Xeon).", "r²SCAN+rVV10 force constants by finite differences in VASP (5 atoms): 497 s on 8 vCPUs (AMD EPYC)."]}